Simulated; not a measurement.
{"formula": "AuCrF6", "space_group": "R-3", "property": "effective masses", "method": {"name": "r²SCAN+U without spin–orbit coupling or phonons, as the bare bands' conductivity masses, averaged over each edge's carriers at 300 K", "program": "The DFT code and BoltzTraP2 26.3.1"}, "notes": ["A carrier's mass is the harmonic mean over directions.", "The distance to the next band is the least at one k-point, among the states within 0.1 eV of the edge.", "A density-of-states mass is that of one band with both spins which would hold as many carriers.", "Spin–orbit coupling on its heavy atoms can change the masses markedly.", "The moments are held in their order, which a real crystal may have lost at 300 K. Another order, even of nearly the same energy, can halve or double a heavy mass.", "These masses can depend strongly on the U, and with the same U two codes differed by a quarter in one of our tests. Real carriers in such a crystal may hop as small polarons, which are left out.", "Coordinates of k are in the reciprocal axes of the conventional cell.", "The remaining notes are on the crystal's structure and ground state.", "r²SCAN+U can choose the wrong magnetic order, or give one to a crystal that really has none."], "caution": "Some of these results are doubtful; see the notes after them.", "structure": {"cell": {"a": 4.986, "c": 13.943}, "sites": [["Cr", "3a", 0, 0, 0], ["Au", "3b", 0, 0, 0.5], ["F", "18f", 0.0271, 0.3546, 0.745]], "relaxed_in": "r²SCAN+U (U = 1 eV on Cr)", "starting_structure": "a guess, made by putting other elements into a structure that a learned potential had relaxed, and scaling its cell"}, "values": {"electron_mass_mₑ": 14, "electron_masses_by_direction_mₑ": {"in the ab plane": 17, "along c": 10}, "electron_density_of_states_mass_mₑ": 18, "effective_density_of_conduction_states_at_300_K_per_cm3": 1.9e+21, "conduction_bottom_at": "near k = (0.2, 0.18, 0.89)", "distance_to_the_next_conduction_band_of_its_spin_eV": 0.0, "distance_to_the_conduction_bottom_of_the_other_spin_eV": 3.17, "hole_mass_mₑ": 5.0, "hole_masses_by_direction_mₑ": {"in the ab plane": 5.3, "along c": 4.6}, "hole_density_of_states_mass_mₑ": 12, "effective_density_of_valence_states_at_300_K_per_cm3": 1e+21, "valence_top_at": "zone-boundary point k = (0.5, 0, 0.5)", "distance_to_the_next_valence_band_of_its_spin_eV": 0.0, "distance_to_the_valence_top_of_the_other_spin_eV": 0.27}, "ground_state": {"method": "r²SCAN+U", "program": "dft", "energy_above_hull_meV_per_atom": 80, "magnetic_order": "ferrimagnetic"}, "notes_on_the_results": {"notes": ["HSE06 puts the conduction bottom at zone-boundary point k = (0, 0.5, 1), so the electrons' masses may differ from these.", "The gap of these bands, 1.13 eV, is well under HSE06's, 2.32, but HSE06 can overstate the gaps of such compounds, so either may be the nearer.", "The remaining notes are on the crystal's structure and ground state.", "The crystal has moments on Au, which has no U, and in our tests on such compounds the gap in r²SCAN+U was typically a third of HSE06's."], "on_the_method": {"known_error": "We have no test on magnets or on bands as narrow as its electrons' and holes', whose masses depend strongly on the functional and the U, and whose real carriers often hop as small polarons."}}, "run_times": {"this_property": ["r²SCAN+U single point with band energies, 5 runs (8 atoms, 432 k-points, spin-polarised): from 9 s (bands at 114 k-points) to 17 s (bands at 320 k-points) on 16 vCPUs (AMD EPYC), summing to 71 s.", "r²SCAN+U single point with band energies (8 atoms, 432 k-points, bands at 1 k-point, spin-polarised): 16 s on 4 vCPUs (AMD EPYC).", "BoltzTraP2, band interpolation and Boltzmann transport (8 atoms, 7 bands, 639 irreducible k-points): 15 s on 4 vCPUs (Intel Xeon).", "Together these used 21 vCPU-minutes."]}}